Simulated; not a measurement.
{"formula": "CaSc(BO3)2", "space_group": "R-3", "property": "magnetic moments under pressure", "method": {"name": "r²SCAN, from cells of slightly less and more volume with the shape and atoms relaxed, at 0 K", "program": "dft", "known_error": "In our tests of r²SCAN on three strongly magnetic metals, the net moment's fall with pressure was within 12% of the measured one in two of them, but three times too small in YFe₂, and in 29 crystals whose d ln m/d ln V was 1 or more, another meta-GGA found no magnetic order in half, and typically differed by a factor of two in the rest."}, "notes": ["The remaining notes are on the crystal's structure and ground state.", "r²SCAN can give a metal moments that are too large, or that the real one lacks, and can choose the wrong order."], "caution": "The crystal's structure or ground state is in some doubt; see the notes after the results.", "values": {"log_moment_slope_with_log_volume": 0.13, "hydrostatic_bulk_modulus_GPa": 105}, "structure": {"cell": {"a": 4.898, "c": 16.322}, "sites": [["Ca", "3a", 0, 0, 0], ["Sc", "3b", 0, 0, 0.5], ["B", "6c", 0, 0, 0.2431], ["O", "18f", 0.0276, 0.2919, 0.244]], "relaxed_in": "r²SCAN", "starting_structure": "a calculated one from the Alexandria database"}, "ground_state": {"method": "r²SCAN", "program": "dft", "energy_above_hull_meV_per_atom": 113, "magnetic_order": "ferromagnetic", "kind_of_order_is_decided_in_this_method": false}, "notes_on_the_results": {"notes": ["With 2% less and more volume (steps of 0.02 in ln V), and the shape and atoms relaxed, in the same magnetic order, the pressure changes by +2.21 and −2.00 GPa, which is a bulk modulus of 105 GPa. Each 1% of volume changes a by 0.19% and c by 0.63%.", "The integral of the spin density's size, which is 0.11 μB per atom, changes by −0.25% when squeezed and by +0.25% when stretched, so d ln m/d ln V is 0.13. The net moment doesn't change.", "The remaining notes are on the crystal's structure and ground state.", "The magnetic order is undecided, since a rougher run with opposed spins, which are slight within the atomic spheres, ended near or below parallel spins and wasn't followed up.", "The crystal's carriers and moments are those of holes in its anions' p bands. A functional without exact exchange spreads such holes too far, and so can a hybrid on the same symmetric structure. A real crystal would probably trap them, on single anions or in bonds between two, and not be a magnetic metal."]}, "run_times": {"this_property": ["r²SCAN relaxation in a fixed cell, 5 runs (10 atoms, 800 k-points, spin-polarised): from 14 s (1 step) to 22 s (4 steps) on 16 vCPUs (AMD EPYC), summing to 90 s."]}}